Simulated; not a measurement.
{"material": "amorphous SiO₂/largely crystalline HfO₂ with an oxide layer of 50% Al and 50% Y", "family": "dipole layers between amorphous silica and largely crystalline hafnia", "design": {"dopant": "Y", "codopant": "Al", "share": 50}, "added_cations_1e14_per_cm2": {"Al": 3.63, "Y": 3.63}, "method": "Learned potentials made this structure. NEP89 quenched the two films, and PET-MAD relaxed them, and then, with every mass set to 25 u, melted the middle of the stack at 5000 K, held it at 3200 K for 4.5 ps, cooled it to 1400 K in 9 ps and then to 100 K, and relaxed it. r²SCAN at 500 eV (PAW, Γ point, dipole correction) then relaxed it for up to 12 steps, towards 0.12 eV/Å. Atoms tagged 0 stayed where the potentials put them, and those tagged 2 moved as one body. The undoped stacks' and crystalline oxides' values were calculated beforehand in the DFT code, with the same PAW files. A threshold shift is the vacuum step of a blank, which is the same stack with a layer of HfO₂, less this stack's.", "check_against_measurements": "This method missed its check: for six elements, differences between mean shifts were 0.32 V off, where 0.25 was allowed and predicting no change gives 0.44. That supports a large change's direction, and not its size. The other quantities are unchecked. Measured with Al alone, in other stacks: +40 mV for each 10¹⁴/cm² (Suarez-Segovia et al., IEEE Electron Device Letters), and +0.12 V for 0.56 nm of its oxide (Zheng et al., IEEE Transactions on Electron Devices, 2022). Measured with Y alone, in other stacks: −0.14 V for 0.1 nm of its oxide, and −0.22 V for 0.7 nm (Zheng et al., IEEE Transactions on Electron Devices, 2022).", "limits": "There is no silicon channel, gate metal or fixed charge, and the layer was put at the interface by hand. The potentials have no explicit long-range electrostatics. PET-MAD's energies favour large dipoles more than r²SCAN's do, so it probably exaggerates differences between layers. The slab's free faces can set its gap. The melt's height is fixed by an assumed volume for each oxide, which the added thickness mostly repeats.", "note": "This is one small glass. Its step scatters from glass to glass by 0.6 to 1.2 V, depending on the layer, so only the mean of many is a prediction. A state's shares are as the DFT code divides it among the atoms, and another division would give other shares.", "zero_of_the_shifts": "The blank only adds HfO₂ to HfO₂, which should shift nothing, yet its vacuum step lies 0.26 ± 0.05 V from that of the stack with no layer, for an unknown cause. So the zero of these shifts is unsure by about that much, and those from the blank were mostly more negative than the measured ones. This layer's mean shift is negative from the blank and positive from the stack with no layer, so the calculation doesn't show which way it moves a threshold.", "threshold_shift_of_all_cells_V": {"mean": -0.181, "standard_error": 0.07, "cells": 128, "mean_from_the_stack_with_no_layer": 0.084}, "r2SCAN": {"vacuum_step_hafnia_less_silica_eV": -1.406, "slab_gap_eV": 4.056, "highest_filled_state_shares": {"Si": 0.01, "O": 0.94, "Hf": 0.04, "Al": 0.01, "Y": 0.0}, "lowest_empty_state_shares": {"Si": 0.0, "O": 0.46, "Hf": 0.54, "Al": 0.0, "Y": 0.0}, "threshold_shift_V": -0.134, "largest_force_left_eV_per_angstrom": 0.084, "dopants": {"Al": {"effective_coordination_number": 4.38, "oxygen_bond_angstrom": 1.816, "share_of_its_oxygens_on_Si": 0.12, "share_of_its_oxygens_on_Hf": 0.88}, "Y": {"effective_coordination_number": 5.2, "oxygen_bond_angstrom": 2.251, "share_of_its_oxygens_on_Si": 0.62, "share_of_its_oxygens_on_Hf": 0.44}}, "Si_O_Si_bridges": 42, "oxygens_on_one_Si": 12, "O_O_bonds": 0}, "structure_from_the_learned_potentials": {"cell_angstrom": [10.5, 10.5, 29.0], "elements": "Si O Si O O O O Si Si Si O Si Si O O O O O Si O O O Si Si O O Si O O Si Si O Si O O O O O Si O O Si O O O O O Si Si O O O O Si Si O O O O O O Si Si O O O O Si O Si O O O Hf Hf O Hf Hf O Hf Hf O O O O O O O O O Hf Hf Hf O O O O O O O Hf Hf Hf Hf O O O O Hf O O O Hf O O Hf O O O O O Hf O O O O O Hf O O O O Hf O Hf Hf Hf Hf O O O O O Hf Al Y O O O Al O O O O Y O Y Y O O O Al Al O", "tags": "11111001000011011001110101010110000100111000010100101100000111001011101122211121121121111122211112121112121211111212221211212212111211111211122111111111111111111111", "positions_angstrom": [[6.521, 6.821, 9.671], [1.021, 7.277, 12.965], [3.573, 5.17, 12.304], [5.194, 10.272, 11.524], [7.162, 0.283, 9.652], [4.228, 0.771, 5.97], [3.615, 0.023, 8.324], [0.162, 5.207, 9.638], [8.544, 1.323, 6.086], [1.654, 8.799, 6.59], [7.317, 7.693, 6.067], [6.32, 3.353, 6.122], [7.818, 4.391, 10.739], [7.243, 3.197, 9.853], [10.498, 6.438, 8.511], [6.755, 5.637, 10.77], [9.17, 4.672, 9.932], [3.289, 8.769, 6.421], [4.272, 9.977, 6.939], [7.274, 8.06, 10.433], [0.671, 9.596, 11.727], [7.828, 4.129, 12.326], [1.027, 1.058, 5.801], [5.822, 2.982, 9.137], [3.034, 5.487, 7.987], [5.152, 1.84, 10.062], [7.544, 6.204, 6.71], [0.607, 5.636, 11.126], [8.376, 9.32, 7.95], [6.21, 0.797, 10.816], [8.842, 9.624, 14.098], [3.107, 3.1, 7.096], [0.102, 6.146, 6.931], [7.594, 2.522, 5.537], [7.888, 10.376, 5.67], [10.41, 1.641, 11.95], [9.104, 5.886, 6.403], [1.35, 9.315, 8.132], [0.38, 0.497, 10.95], [9.75, 0.119, 9.861], [4.734, 4.016, 12.615], [2.081, 4.222, 7.631], [1.308, 1.248, 7.407], [0.946, 4.78, 6.624], [2.177, 1.953, 5.023], [4.346, 6.558, 12.621], [8.712, 1.345, 7.73], [7.873, 7.992, 11.973], [7.343, 9.203, 6.67], [6.665, 4.953, 6.129], [8.442, 9.422, 12.532], [1.139, 9.95, 5.543], [6.632, 7.639, 12.942], [3.973, 5.549, 9.328], [8.544, 0.18, 8.854], [5.803, 9.532, 7.062], [6.145, 2.661, 7.6], [0.892, 7.412, 6.282], [7.179, 6.339, 8.288], [6.992, 1.51, 12.059], [1.165, 4.052, 9.014], [1.097, 8.876, 13.089], [2.012, 0.276, 8.518], [4.918, 3.121, 5.285], [3.187, 5.267, 10.716], [10.025, 1.533, 5.441], [1.707, 0.782, 10.017], [10.458, 6.1, 12.549], [4.98, 4.325, 9.135], [3.613, 2.255, 5.796], [4.898, 6.916, 9.456], [9.034, 6.88, 12.163], [2.097, 9.656, 22.128], [9.103, 7.984, 23.258], [0.364, 5.548, 21.65], [0.272, 6.365, 19.725], [9.093, 2.602, 21.003], [6.092, 2.181, 16.739], [9.112, 4.558, 22.156], [5.95, 5.321, 16.932], [5.923, 7.913, 19.356], [7.354, 6.739, 23.386], [6.394, 2.477, 14.809], [7.152, 1.069, 20.789], [5.601, 1.592, 22.833], [9.404, 2.9, 15.484], [7.426, 6.427, 19.72], [2.35, 9.946, 18.976], [3.96, 7.891, 19.48], [5.225, 2.313, 18.928], [3.844, 0.257, 22.665], [7.345, 0.256, 22.677], [5.6, 7.993, 23.252], [4.28, 0.862, 16.872], [3.874, 3.644, 20.667], [10.466, 9.24, 14.284], [2.264, 2.139, 18.988], [3.856, 9.179, 23.968], [7.788, 9.074, 19.572], [9.104, 1.588, 22.848], [0.53, 0.5, 18.894], [3.599, 3.894, 18.522], [3.207, 0.241, 15.27], [3.864, 5.551, 21.648], [5.004, 5.355, 18.669], [2.102, 1.592, 22.83], [7.139, 3.805, 17.183], [2.092, 7.085, 21.452], [0.455, 8.328, 16.369], [3.896, 1.099, 20.857], [7.692, 5.955, 15.576], [2.222, 4.545, 16.896], [2.052, 2.678, 21.09], [5.614, 4.565, 22.145], [2.421, 5.265, 19.389], [0.343, 0.254, 22.676], [5.594, 7.084, 21.446], [3.853, 6.737, 23.389], [4.563, 3.602, 16.723], [0.349, 9.174, 23.977], [5.715, 10.01, 18.954], [4.033, 0.541, 18.866], [7.343, 9.177, 23.977], [2.12, 9.382, 16.151], [2.113, 4.562, 22.147], [0.354, 6.733, 23.395], [7.392, 3.622, 20.605], [7.368, 5.549, 21.648], [0.306, 3.619, 20.616], [6.344, 7.402, 17.361], [10.378, 0.354, 16.992], [5.602, 9.657, 22.116], [3.218, 4.186, 15.195], [0.122, 9.078, 19.459], [9.536, 4.966, 15.699], [9.123, 7.597, 19.43], [5.662, 2.649, 21.038], [2.1, 7.988, 23.257], [3.187, 2.208, 14.63], [1.52, 7.237, 17.709], [0.568, 1.12, 20.884], [9.106, 7.081, 21.45], [9.097, 9.652, 22.131], [2.003, 7.958, 19.531], [7.527, 0.3, 19.124], [4.626, 8.737, 12.845], [4.858, 10.342, 14.322], [2.547, 9.43, 13.515], [4.879, 5.468, 15.167], [9.076, 1.299, 16.253], [7.994, 8.748, 15.099], [2.466, 4.866, 13.443], [10.074, 4.902, 13.582], [9.14, 1.3, 19.334], [8.909, 2.459, 13.233], [0.133, 6.672, 15.457], [6.276, 5.516, 13.393], [5.154, 1.858, 13.239], [10.107, 4.909, 17.532], [7.602, 0.907, 17.298], [9.149, 7.864, 17.389], [7.766, 7.604, 16.332], [1.122, 5.502, 18.144], [8.744, 0.647, 14.581]]}, "structure_after_r2SCAN": {"cell_angstrom": [10.5, 10.5, 29.0], "elements": "Si O Si O O O O Si Si Si O Si Si O O O O O Si O O O Si Si O O Si O O Si Si O Si O O O O O Si O O Si O O O O O Si Si O O O O Si Si O O O O O O Si Si O O O O Si O Si O O O Hf Hf O Hf Hf O Hf Hf O O O O O O O O O Hf Hf Hf O O O O O O O Hf Hf Hf Hf O O O O Hf O O O Hf O O Hf O O O O O Hf O O O O O Hf O O O O Hf O Hf Hf Hf Hf O O O O O Hf Al Y O O O Al O O O O Y O Y Y O O O Al Al O", "tags": "11111001000011011001110101010110000100111000010100101100000111001011101122211121121121111122211112121112121211111212221211212212111211111211122111111111111111111111", "positions_angstrom": [[6.544, 6.835, 9.674], [1.118, 7.286, 12.912], [3.651, 5.194, 12.279], [5.215, 10.294, 11.478], [7.127, 0.284, 9.58], [4.228, 0.771, 5.97], [3.615, 0.023, 8.324], [0.188, 5.213, 9.631], [8.544, 1.323, 6.086], [1.654, 8.799, 6.59], [7.317, 7.693, 6.067], [6.32, 3.353, 6.122], [7.852, 4.398, 10.725], [7.278, 3.224, 9.817], [10.498, 6.438, 8.511], [6.791, 5.649, 10.771], [9.204, 4.675, 9.93], [3.289, 8.769, 6.421], [4.272, 9.977, 6.939], [7.331, 8.064, 10.417], [0.726, 9.561, 11.646], [7.875, 4.121, 12.305], [1.027, 1.058, 5.801], [5.843, 3.016, 9.13], [3.034, 5.487, 7.987], [5.174, 1.898, 10.082], [7.544, 6.204, 6.71], [0.665, 5.649, 11.098], [8.376, 9.32, 7.95], [6.234, 0.811, 10.774], [8.968, 9.643, 14.042], [3.107, 3.1, 7.096], [0.102, 6.146, 6.931], [7.594, 2.522, 5.537], [7.888, 10.376, 5.67], [10.472, 1.609, 11.982], [9.104, 5.886, 6.403], [1.35, 9.315, 8.132], [0.398, 0.489, 10.939], [9.729, 0.137, 9.883], [4.811, 4.045, 12.602], [2.081, 4.222, 7.631], [1.308, 1.248, 7.407], [0.946, 4.78, 6.624], [2.177, 1.953, 5.023], [4.438, 6.575, 12.568], [8.712, 1.345, 7.73], [7.955, 8.014, 11.95], [7.343, 9.203, 6.67], [6.665, 4.953, 6.129], [8.546, 9.442, 12.484], [1.139, 9.95, 5.543], [6.717, 7.679, 12.924], [3.997, 5.57, 9.311], [8.544, 0.18, 8.854], [5.803, 9.532, 7.062], [6.145, 2.661, 7.6], [0.892, 7.412, 6.282], [7.179, 6.339, 8.288], [7.067, 1.495, 11.994], [1.175, 4.046, 9.01], [1.195, 8.886, 13.012], [2.012, 0.276, 8.518], [4.918, 3.121, 5.285], [3.233, 5.259, 10.702], [10.025, 1.533, 5.441], [1.706, 0.81, 10.001], [10.535, 6.118, 12.524], [5.028, 4.372, 9.098], [3.613, 2.255, 5.796], [4.919, 6.941, 9.454], [9.102, 6.887, 12.148], [2.292, 9.669, 22.031], [9.298, 7.998, 23.162], [0.559, 5.561, 21.553], [0.458, 6.378, 19.635], [9.29, 2.618, 20.911], [6.258, 2.201, 16.642], [9.308, 4.571, 22.059], [6.113, 5.352, 16.872], [6.124, 7.954, 19.283], [7.549, 6.752, 23.289], [6.552, 2.494, 14.709], [7.351, 1.088, 20.694], [5.797, 1.605, 22.736], [9.571, 2.894, 15.447], [7.622, 6.444, 19.628], [2.528, 9.966, 18.845], [4.16, 7.993, 19.418], [5.403, 2.324, 18.837], [4.04, 0.27, 22.568], [7.541, 0.269, 22.58], [5.796, 8.006, 23.155], [4.448, 0.88, 16.787], [4.065, 3.651, 20.587], [10.587, 9.259, 14.219], [2.453, 2.156, 18.905], [4.051, 9.192, 23.872], [7.982, 9.104, 19.512], [9.299, 1.601, 22.752], [0.726, 0.516, 18.812], [3.778, 3.908, 18.452], [3.337, 0.27, 15.209], [4.059, 5.564, 21.552], [5.182, 5.368, 18.62], [2.298, 1.605, 22.734], [7.302, 3.824, 17.084], [2.288, 7.099, 21.355], [0.617, 8.33, 16.293], [4.089, 1.1, 20.762], [7.839, 5.974, 15.538], [2.391, 4.568, 16.847], [2.245, 2.693, 21.005], [5.809, 4.578, 22.048], [2.619, 5.3, 19.323], [0.538, 0.267, 22.579], [5.79, 7.098, 21.349], [4.049, 6.75, 23.292], [4.733, 3.613, 16.649], [0.544, 9.187, 23.88], [5.928, 10.048, 18.854], [4.224, 0.535, 18.773], [7.538, 9.19, 23.88], [2.283, 9.374, 16.053], [2.308, 4.575, 22.05], [0.549, 6.747, 23.298], [7.584, 3.638, 20.521], [7.564, 5.562, 21.551], [0.503, 3.637, 20.529], [6.505, 7.434, 17.302], [10.536, 0.311, 16.921], [5.798, 9.67, 22.02], [3.369, 4.215, 15.147], [0.317, 9.101, 19.412], [9.667, 4.966, 15.666], [9.315, 7.622, 19.353], [5.854, 2.661, 20.944], [2.295, 8.001, 23.16], [3.311, 2.238, 14.582], [1.703, 7.254, 17.63], [0.744, 1.145, 20.792], [9.302, 7.094, 21.354], [9.292, 9.665, 22.034], [2.198, 7.99, 19.439], [7.718, 0.325, 19.033], [4.706, 8.75, 12.797], [4.967, 10.37, 14.251], [2.639, 9.464, 13.417], [5.019, 5.509, 15.124], [9.25, 1.294, 16.205], [8.143, 8.75, 15.044], [2.558, 4.903, 13.433], [10.154, 4.909, 13.544], [9.33, 1.33, 19.227], [8.97, 2.472, 13.23], [0.262, 6.67, 15.402], [6.377, 5.551, 13.34], [5.241, 1.889, 13.168], [10.287, 4.914, 17.479], [7.767, 0.932, 17.226], [9.315, 7.89, 17.324], [7.928, 7.618, 16.28], [1.3, 5.524, 18.087], [8.866, 0.654, 14.55]]}, "run_times": ["melt and quench of 2 cells with the learned potential PET-MAD, 64 runs (164 atoms): 1,967 to 5,320 s each on 4 vCPUs (AMD EPYC, Intel Xeon).", "r²SCAN relaxation, 128 runs (164 atoms): 101 to 835 s each on 16 vCPUs (AMD EPYC, Intel Xeon).", "HSE06 single point, 4 runs (164 atoms): 487 to 615 s each on 16 vCPUs (AMD EPYC)."]}